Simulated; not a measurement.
{"formula": "Sc2Ni2Sn", "space_group": "P4/mbm", "property": "Mössbauer parameters", "of": {"nucleus": "119Sn"}, "method": {"name": "r²SCAN", "program": "dft", "known_error": "In our tests its isomer shifts missed 27 measured ones by 0.12 mm/s on average, and its splittings were typically a quarter off, and too large for tin(II)."}, "notes": ["The parameters are for atoms at rest. Velocities are for the γ ray of 23.87 keV. The splitting has the sign of eQVzz, for the excited level's tabulated quadrupole moment Q of −132 mb (Stone, IAEA, INDC(NDS)-0833, 2021).", "The isomer shift is against CaSnO₃ or SnO₂, from the density at the nucleus by a straight line that is fitted to the measured shifts of 27 sites. How well it ranks similar crystals hasn't been tested.", "Spin–orbit coupling is left out, which can move the gradients at and beside Sn. In our tests it moved some heavy elements' by next to nothing, and Bi's in Bi₂Se₃ by over half."], "caution": "The crystal's structure or ground state is in some doubt; see the notes after the results.", "structure": {"cell": {"a": 7.08, "c": 3.356}, "sites": [["Sc", "4g", 0.1693, 0.6693, 0], ["Ni", "4h", 0.3762, 0.8762, 0.5], ["Sn", "2b", 0, 0, 0.5]], "relaxed_in": "r²SCAN", "starting_structure": "a measured one from the Crystallography Open Database"}, "values": {"sites": {"Sn": {"isomer_shift_mm_per_s": 1.64, "quadrupole_splitting_mm_per_s": -1.13, "Vzz_1e21_V_per_m2": 13.6, "asymmetry": 0, "Vzz_axis": "along c"}}}, "ground_state": {"method": "r²SCAN", "program": "dft", "energy_above_hull_meV_per_atom": 12, "magnetic_order": "none"}, "notes_on_the_results": {"notes": ["By Löwdin's projections, Sn's valence shell holds 1.42 s and 3.28 p electrons, of which the p orbital along the axis of Vzz holds 0.94 electrons, and the two across it 1.17 each on average. These counts move charge from anions to cations, so they compare only between sites with like neighbours, and to about 0.03 electron. In our tests such counts followed large changes of a gradient, but not always those of about 10%. In a few test crystals an s electron was worth about +3.6 mm/s of shift, and a p electron −0.4.", "The remaining notes are on the crystal's structure and ground state.", "Learned potentials relaxed some other structures of this formula and put them higher, and DFT didn't calculate them, so one may still be lower."]}, "run_times": {"this_property": ["r²SCAN single point with electric field gradients (10 atoms, 2,176 k-points): 18 s on 16 vCPUs (AMD EPYC).", "r²SCAN single point with electric field gradients (10 atoms, 1,100 k-points): 34 s on 4 vCPUs (AMD EPYC).", "r²SCAN single point (10 atoms, 500 k-points): 29 s on 4 vCPUs (AMD EPYC).", "Together these used 9.0 vCPU-minutes."]}}